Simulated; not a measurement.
{"material": "amorphous SiO₂/largely crystalline HfO₂ with an oxide layer of Te, at 10.9×10¹⁴ cations/cm²", "family": "thinner and thicker dipole layers between amorphous silica and largely crystalline hafnia", "design": {"dopant": "Te", "codopant": null, "share": 50, "cations": 12}, "added_cations_1e14_per_cm2": {"Te": 10.88}, "method": "Learned potentials made this structure. NEP89 quenched the two films, and PET-MAD relaxed them, and then, with every mass set to 25 u, melted the middle of the stack at 5000 K, held it at 3200 K for 4.5 ps, cooled it to 1400 K in 9 ps and then to 100 K, and relaxed it. r²SCAN at 500 eV (PAW, Γ point, dipole correction) then relaxed it for up to 12 steps, towards 0.12 eV/Å. Atoms tagged 0 stayed where the potentials put them, and those tagged 2 moved as one body. The undoped stacks' and crystalline oxides' values were calculated beforehand in the DFT code, with the same PAW files. A threshold shift is the vacuum step of a blank, which is the same stack with a layer of HfO₂, less this stack's. The blank's layer has as many cations as this one. What HSE06 adds to the blank is taken from a blank with eight. No cell was tested for whether bonds still join the silica to the hafnia.", "check_against_measurements": "At this dose the method failed its check. With La, Al and Y, mean shifts from the blank were 0.37 V off, where predicting no shift gives 0.29, though the three came out in the measured order. From the stack with no layer, which wasn't the check's zero, they were 0.20 V off. The measured values were interpolated or scaled from other doses, and the other elements and quantities are unchecked at this one. No measured shift was compared for Te.", "limits": "There is no silicon channel, gate metal or fixed charge, and the layer was put at the interface by hand. The potentials have no explicit long-range electrostatics. PET-MAD's energies favour large dipoles more than r²SCAN's do, so it probably exaggerates differences between layers. The slab's free faces can set its gap. The melt's height is fixed by an assumed volume for each oxide, which the added thickness mostly repeats.", "note": "This is one small glass. Its step scatters from glass to glass by 0.6 to 1.2 V, depending on the layer, so only the mean of many is a prediction. A state's shares are as the DFT code divides it among the atoms, and another division would give other shares.", "zero_of_the_shifts": "The blank only adds HfO₂ to HfO₂, which should shift nothing, yet its vacuum step lies 0.41 ± 0.05 V from that of the stack with no layer, for an unknown cause. So the zero of these shifts is unsure by about that much, and those from the blank were mostly more negative than the measured ones.", "threshold_shift_of_all_cells_V": {"mean": -0.941, "standard_error": 0.08, "cells": 128, "mean_from_the_stack_with_no_layer": -0.531}, "r2SCAN": {"vacuum_step_hafnia_less_silica_eV": -0.363, "slab_gap_eV": 2.087, "highest_filled_state_shares": {"O": 0.93, "Si": 0.0, "Hf": 0.06, "Te": 0.01}, "lowest_empty_state_shares": {"O": 0.43, "Si": 0.02, "Hf": 0.0, "Te": 0.54}, "threshold_shift_V": -1.568, "largest_force_left_eV_per_angstrom": 0.086, "dopants": {"Te": {"effective_coordination_number": 3.3, "oxygen_bond_angstrom": 1.94, "share_of_its_oxygens_on_Si": 0.22, "share_of_its_oxygens_on_Hf": 0.41}}, "Si_O_Si_bridges": 43, "oxygens_on_one_Si": 10, "O_O_bonds": 0}, "structure_from_the_learned_potentials": {"cell_angstrom": [10.5, 10.5, 32.0], "elements": "O O O Si O Si O Si O O O Si Si O Si O Si O O Si O O O Si Si O O O Si Si O Si O Si O Si O Si O Si O O Si O Si O O O O Si O O O O O O O O O O Si O Si O Si O O O O O Si O O O O O Hf O Hf Hf Hf Hf O O O O Hf O O Hf O O Hf O O Hf O O Hf O O O Hf O O O O Hf O Hf Hf O O O Hf O Hf O Hf O Hf O O Hf O O O O O O O O O O Hf Hf O Hf O Hf O O Hf O O O Te O Te O O O O O O Te O O O O O O O Te O Te O O Te O O Te Te Te O O Te Te Te O", "tags": "000101100101110000010110110111000110101010011011010010101100001101010001111121112211212122222212221121112121221222111212111222212112112122122112111111111111111111111111111111111111", "positions_angstrom": [[5.747, 2.725, 7.772], [1.735, 3.892, 5.803], [0.318, 4.396, 7.95], [6.125, 3.219, 9.244], [6.294, 5.914, 7.632], [5.131, 4.249, 12.974], [2.303, 4.479, 9.793], [0.259, 4.372, 6.322], [9.318, 0.576, 5.541], [8.79, 5.9, 12.254], [5.131, 6.697, 5.536], [9.67, 9.929, 10.885], [0.828, 5.017, 9.372], [6.619, 10.305, 12.233], [8.843, 1.992, 6.202], [10.344, 5.91, 5.919], [7.461, 5.685, 8.734], [9.013, 8.357, 6.181], [1.593, 8.544, 7.905], [6.802, 9.074, 11.172], [6.5, 4.325, 5.581], [5.601, 8.972, 10.058], [2.524, 5.418, 19.304], [5.953, 2.95, 6.183], [1.455, 8.148, 9.465], [6.818, 7.77, 12.17], [3.918, 0.04, 8.768], [3.768, 4.628, 12.106], [10.118, 4.942, 12.118], [4.234, 8.945, 9.155], [9.634, 3.344, 5.712], [9.035, 6.769, 6.383], [1.346, 0.962, 8.574], [3.585, 3.986, 10.589], [5.493, 2.71, 12.583], [6.416, 5.857, 6.002], [0.414, 8.992, 10.396], [2.049, 9.017, 6.423], [6.069, 1.899, 10.227], [10.226, 0.905, 8.605], [7.228, 6.394, 10.142], [4.352, 7.884, 7.875], [3.193, 3.701, 6.531], [0.96, 6.622, 9.416], [7.302, 6.28, 11.753], [0.735, 9.336, 5.565], [6.318, 5.211, 12.432], [9.426, 4.762, 16.259], [9.304, 1.963, 7.771], [4.92, 1.745, 11.413], [8.743, 6.346, 7.956], [9.842, 10.011, 7.878], [8.387, 7.151, 15.163], [4.4, 3.028, 5.618], [8.265, 9.215, 10.497], [3.531, 5.275, 7.012], [4.989, 4.274, 9.794], [5.041, 4.286, 14.573], [7.236, 1.981, 5.866], [2.794, 10.474, 6.53], [9.833, 9.723, 6.278], [7.792, 6.409, 5.428], [3.862, 6.257, 19.446], [9.964, 3.628, 13.031], [3.943, 6.858, 6.638], [9.749, 0.869, 10.134], [7.516, 4.09, 9.051], [10.292, 4.574, 10.539], [2.828, 7.73, 5.825], [3.059, 2.506, 7.653], [2.815, 0.906, 7.883], [5.956, 0.894, 14.783], [2.32, 8.086, 22.827], [2.146, 2.834, 22.704], [1.99, 5.621, 22.576], [7.379, 3.143, 15.536], [0.472, 5.659, 26.142], [5.657, 7.955, 22.932], [1.971, 4.28, 21.034], [0.6, 1.466, 22.393], [2.223, 8.324, 25.037], [7.47, 5.66, 26.142], [2.168, 8.706, 19.105], [9.094, 7.472, 17.885], [7.472, 6.912, 24.558], [9.218, 5.542, 22.844], [9.221, 8.323, 25.04], [3.72, 0.191, 20.53], [7.469, 4.188, 24.754], [5.718, 3.072, 25.044], [0.47, 9.438, 24.754], [9.219, 4.512, 26.569], [7.472, 0.408, 26.148], [7.469, 1.662, 24.566], [6.634, 8.31, 16.96], [0.471, 0.407, 26.148], [5.725, 9.76, 26.569], [2.221, 4.51, 26.571], [7.822, 2.008, 19.042], [0.198, 5.412, 20.727], [7.474, 9.441, 24.751], [5.762, 0.275, 22.614], [9.134, 4.234, 21.38], [0.878, 5.939, 12.53], [5.716, 1.704, 26.52], [5.026, 2.3, 20.636], [2.219, 6.952, 26.509], [0.303, 6.807, 22.467], [5.721, 6.955, 26.512], [3.97, 5.66, 26.14], [5.858, 4.23, 21.302], [3.967, 4.187, 24.752], [9.219, 9.759, 26.572], [9.222, 1.702, 26.52], [2.203, 9.269, 21.133], [9.162, 8.028, 23.025], [7.411, 6.954, 22.48], [2.218, 1.7, 26.522], [0.767, 1.696, 19.019], [5.718, 4.514, 26.566], [4.151, 1.323, 22.426], [5.762, 2.822, 22.912], [2.316, 0.258, 22.632], [2.219, 3.07, 25.047], [0.47, 6.911, 24.556], [3.971, 6.912, 24.556], [2.223, 9.758, 26.567], [9.44, 1.198, 18.393], [9.223, 6.953, 26.514], [9.239, 2.728, 22.891], [0.327, 8.362, 21.114], [0.47, 1.66, 24.565], [0.862, 0.354, 20.578], [6.696, 5.458, 16.941], [9.219, 3.072, 25.045], [3.98, 6.526, 22.559], [3.968, 1.661, 24.564], [5.724, 8.324, 25.037], [4.248, 0.446, 12.211], [3.973, 0.407, 26.147], [3.975, 9.44, 24.753], [0.229, 2.837, 20.79], [7.401, 1.348, 22.386], [0.471, 4.187, 24.754], [4.468, 7.113, 18.087], [2.552, 2.56, 19.794], [5.169, 10.029, 13.647], [7.508, 5.466, 20.966], [1.736, 9.761, 13.602], [6.41, 1.939, 17.643], [3.557, 2.37, 10.774], [7.536, 0.502, 20.322], [9.752, 10.293, 12.468], [3.913, 4.706, 21.443], [8.787, 4.007, 18.994], [5.652, 2.525, 15.891], [7.77, 8.249, 20.865], [3.299, 10.234, 14.621], [0.457, 0.034, 14.813], [1.382, 1.517, 12.904], [1.241, 8.021, 14.594], [9.22, 0.172, 22.204], [2.966, 8.402, 10.043], [4.064, 1.489, 19.154], [3.35, 7.508, 12.991], [10.19, 4.96, 18.11], [7.536, 2.901, 20.926], [3.826, 7.349, 20.678], [10.157, 1.51, 13.536], [5.805, 5.53, 22.797], [5.284, 5.326, 19.448], [2.821, 9.389, 17.508], [9.12, 9.517, 20.577], [7.816, 5.195, 15.339], [2.059, 0.662, 17.859], [0.725, 3.442, 17.881], [8.496, 8.509, 16.488], [6.395, 6.821, 18.333], [2.164, 6.46, 13.884], [4.487, 10.092, 17.931]]}, "structure_after_r2SCAN": {"cell_angstrom": [10.5, 10.5, 32.0], "elements": "O O O Si O Si O Si O O O Si Si O Si O Si O O Si O O O Si Si O O O Si Si O Si O Si O Si O Si O Si O O Si O Si O O O O Si O O O O O O O O O O Si O Si O Si O O O O O Si O O O O O Hf O Hf Hf Hf Hf O O O O Hf O O Hf O O Hf O O Hf O O Hf O O O Hf O O O O Hf O Hf Hf O O O Hf O Hf O Hf O Hf O O Hf O O O O O O O O O O Hf Hf O Hf O Hf O O Hf O O O Te O Te O O O O O O Te O O O O O O O Te O Te O O Te O O Te Te Te O O Te Te Te O", "tags": "000101100101110000010110110111000110101010011011010010101100001101010001111121112211212122222212221121112121221222111212111222212112112122122112111111111111111111111111111111111111", "positions_angstrom": [[5.747, 2.725, 7.772], [1.735, 3.892, 5.803], [0.318, 4.396, 7.95], [6.105, 3.253, 9.246], [6.294, 5.914, 7.632], [5.019, 4.387, 12.912], [2.287, 4.543, 9.687], [0.259, 4.372, 6.322], [9.318, 0.576, 5.541], [8.78, 5.869, 12.237], [5.131, 6.697, 5.536], [9.629, 9.936, 10.87], [0.79, 5.05, 9.358], [6.583, 10.23, 12.232], [8.843, 1.992, 6.202], [10.344, 5.91, 5.919], [7.461, 5.685, 8.734], [9.013, 8.357, 6.181], [1.593, 8.544, 7.905], [6.788, 9.023, 11.159], [6.5, 4.325, 5.581], [5.59, 8.942, 10.042], [1.969, 5.356, 19.02], [5.953, 2.95, 6.183], [1.433, 8.163, 9.468], [6.787, 7.714, 12.152], [3.918, 0.04, 8.768], [3.71, 4.751, 11.975], [10.108, 4.919, 12.102], [4.222, 8.941, 9.154], [9.634, 3.344, 5.712], [9.035, 6.769, 6.383], [1.346, 0.962, 8.574], [3.552, 4.058, 10.496], [5.237, 2.754, 12.724], [6.416, 5.857, 6.002], [0.402, 9.024, 10.395], [2.049, 9.017, 6.423], [6.034, 2.015, 10.327], [10.226, 0.905, 8.605], [7.253, 6.427, 10.115], [4.352, 7.884, 7.875], [3.193, 3.701, 6.531], [0.885, 6.656, 9.418], [7.303, 6.243, 11.718], [0.735, 9.336, 5.565], [6.319, 5.094, 12.243], [8.953, 4.73, 16.162], [9.304, 1.963, 7.771], [4.821, 1.818, 11.446], [8.743, 6.346, 7.956], [9.842, 10.011, 7.878], [8.05, 7.145, 15.041], [4.4, 3.028, 5.618], [8.246, 9.19, 10.477], [3.531, 5.275, 7.012], [4.951, 4.324, 9.696], [4.882, 4.686, 14.459], [7.236, 1.981, 5.866], [2.794, 10.474, 6.53], [9.833, 9.723, 6.278], [7.792, 6.409, 5.428], [3.297, 6.209, 19.151], [9.963, 3.578, 12.971], [3.943, 6.858, 6.638], [9.72, 0.873, 10.12], [7.516, 4.09, 9.051], [10.28, 4.565, 10.518], [2.828, 7.73, 5.825], [3.059, 2.506, 7.653], [2.815, 0.906, 7.883], [5.858, 0.652, 14.719], [1.789, 7.999, 22.538], [1.654, 2.734, 22.412], [1.442, 5.532, 22.281], [7.042, 3.082, 15.284], [-0.06, 5.574, 25.862], [5.116, 7.877, 22.625], [1.457, 4.203, 20.764], [0.076, 1.369, 22.132], [1.691, 8.238, 24.757], [6.939, 5.574, 25.862], [1.619, 8.666, 18.792], [8.429, 7.757, 17.75], [6.94, 6.827, 24.278], [8.72, 5.464, 22.56], [8.689, 8.238, 24.76], [3.188, 0.14, 20.251], [6.937, 4.103, 24.474], [5.186, 2.987, 24.764], [-0.062, 9.353, 24.474], [8.688, 4.426, 26.289], [6.94, 0.322, 25.868], [6.937, 1.576, 24.286], [5.987, 8.173, 16.502], [-0.061, 0.321, 25.868], [5.194, 9.675, 26.289], [1.689, 4.424, 26.291], [7.322, 1.951, 18.796], [-0.347, 5.309, 20.387], [6.942, 9.355, 24.47], [5.218, 0.205, 22.342], [8.601, 4.134, 21.13], [0.861, 5.912, 12.519], [5.184, 1.619, 26.24], [4.508, 2.237, 20.358], [1.687, 6.867, 26.229], [-0.223, 6.747, 22.195], [5.189, 6.87, 26.232], [3.438, 5.574, 25.86], [5.328, 4.171, 21.033], [3.436, 4.101, 24.472], [8.687, 9.673, 26.292], [8.69, 1.617, 26.24], [1.681, 9.185, 20.839], [8.636, 7.956, 22.733], [6.876, 6.883, 22.2], [1.686, 1.614, 26.242], [0.252, 1.645, 18.774], [5.186, 4.429, 26.286], [3.603, 1.248, 22.168], [5.228, 2.748, 22.629], [1.782, 0.157, 22.365], [1.687, 2.984, 24.766], [-0.061, 6.826, 24.276], [3.439, 6.827, 24.276], [1.691, 9.672, 26.287], [8.929, 1.162, 18.125], [8.691, 6.868, 26.234], [8.705, 2.632, 22.62], [-0.196, 8.287, 20.818], [-0.061, 1.574, 24.284], [0.356, 0.29, 20.299], [6.31, 5.421, 16.856], [8.687, 2.986, 24.765], [3.456, 6.473, 22.279], [3.436, 1.575, 24.284], [5.192, 8.238, 24.757], [4.229, 0.431, 12.103], [3.441, 0.322, 25.867], [3.444, 9.354, 24.473], [-0.281, 2.75, 20.552], [6.856, 1.264, 22.128], [-0.061, 4.101, 24.474], [3.855, 7.046, 17.758], [2.052, 2.492, 19.522], [5.053, 9.891, 13.516], [6.983, 5.385, 20.707], [1.646, 9.768, 13.461], [5.93, 1.868, 17.342], [3.502, 2.45, 10.734], [6.997, 0.426, 20.019], [9.665, 10.317, 12.446], [3.387, 4.67, 21.134], [8.296, 3.928, 18.806], [5.376, 2.354, 15.589], [7.241, 8.187, 20.601], [3.218, 10.235, 14.448], [0.442, 0.034, 14.733], [1.294, 1.504, 12.815], [1.189, 8.031, 14.45], [8.695, 0.092, 21.902], [2.949, 8.396, 10.034], [3.544, 1.442, 18.899], [3.291, 7.54, 12.876], [9.695, 4.964, 18.019], [7.006, 2.815, 20.675], [3.255, 7.31, 20.377], [10.101, 1.524, 13.516], [5.266, 5.454, 22.527], [4.758, 5.342, 19.168], [2.323, 9.369, 17.24], [8.586, 9.434, 20.291], [7.382, 5.206, 15.234], [1.56, 0.629, 17.61], [0.238, 3.471, 17.758], [7.852, 8.588, 16.237], [5.781, 6.865, 18.059], [2.162, 6.49, 13.827], [3.983, 10.011, 17.717]]}, "run_times": ["melt and quench of 2 cells with the learned potential PET-MAD, 64 runs (180 atoms): 2,871 to 10,060 s each on 4 vCPUs (AMD EPYC, Intel Xeon).", "r²SCAN relaxation, 128 runs (180 atoms): 181 to 1,734 s each on 16 vCPUs (AMD EPYC, Intel Xeon).", "HSE06 single point, 4 runs (180 atoms): 1,315 to 2,470 s each on 16 vCPUs (Intel Xeon)."]}